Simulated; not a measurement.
{"formula": "Na2LaTmTe4", "space_group": "P2/m", "property": "relaxed structure and formation energy", "method": {"name": "r²SCAN+rVV10", "program": "our DFT code"}, "notes": ["A learned potential took the relaxation's first steps, and DFT finished it. No distortion of lower symmetry was looked for, except any that an order of spins or orbitals brings, so the crystal may be unstable against one.", "The values with spin–orbit coupling rest on a further run, with no atom moved. All the others leave it out. In our tests on six compounds, our DFT code and VASP differed by 0.01 eV per atom on average in the coupling's effect on the formation energy.", "The hull is built from a list of measured and predicted phases of these elements, in the same method. Most of those were relaxed by a learned potential and then loosely by DFT, which in a few left the potential's cell as it was.", "A label such as Na1 counts that element's sites, in the structure's order.", "The formation energy is relative to bcc Na, double hcp La, hcp Tm (taken without spin, though weak 5d moments would lower that metal by about 25 meV per atom in r²SCAN with 4f frozen) and trigonal Te.", "Our list of phases has no other structure of this formula, so none was compared.", "Tm is calculated as trivalent, with its 4f electrons held in the core, so their moment and levels are left out. Its PAW file is pslibrary's, regenerated with an added f projector that was set by agreement with VASP.", "Holding 4f in the core leaves false steps in formation energy from one lanthanide to the next. The energy above the hull mostly cancels these steps. A frozen 4f shell overstates the lanthanides' contraction. In our r²SCAN tests against measured cells, insulators' volumes were typically 2% too large with Pr or Nd and 1 to 2% too small with Dy to Tm, against 0.5% too large with Y, La or Lu. Tm's empty 4f level may really lie below the conduction band, and narrow the gap.", "The gap in r²SCAN+rVV10 is typically 20 to 30% too narrow, by our tests.", "With spin–orbit coupling a gap in r²SCAN+rVV10 is usually too narrow, so it needn't be nearer the real one than the gap without.", "Its values with spin–orbit coupling are our DFT code's without it, plus the changes that VASP finds in r²SCAN, since our DFT code can't add it with our PAW files that hold 4f electrons in the core."], "structure": {"cell": {"a": 7.77, "b": 4.477, "c": 7.85, "beta": 109.19}, "sites": [["Na", "1a", 0, 0, 0], ["Na", "1e", 0.5, 0.5, 0], ["La", "1f", 0, 0.5, 0.5], ["Tm", "1g", 0.5, 0, 0.5], ["Te", "2m", 0.2611, 0, 0.7422], ["Te", "2n", 0.2677, 0.5, 0.2651]], "relaxed_in": "r²SCAN+rVV10", "before_relaxation": {"source": "a calculated one from the Alexandria database", "space_group": "P2/m", "cell": {"a": 7.826, "b": 4.512, "c": 7.989, "beta": 109.03}, "sites": [["Na", "1a", 0, 0, 0], ["Na", "1e", 0.5, 0.5, 0], ["La", "1f", 0, 0.5, 0.5], ["Tm", "1g", 0.5, 0, 0.5], ["Te", "2m", 0.259, 0, 0.7381], ["Te", "2n", 0.2683, 0.5, 0.2684]]}}, "values": {"formation_energy_eV_per_atom": -1.582, "energy_above_hull_meV_per_atom": 12, "band_gap_eV": 1.62, "gap_is_direct": true, "least_direct_gap_eV": 1.62, "density_g_per_cm3": 5.56, "volume_Å3_per_atom": 32.24, "magnetic_order_without_4f_moments": "none", "formation_energy_with_spin_orbit_eV_per_atom": -1.569, "band_gap_with_spin_orbit_eV": 1.36, "least_direct_gap_with_spin_orbit_eV": 1.36, "dimensions_of_bonding": 3, "is_polar": false, "nearest_neighbours_Å": {"Tm–Te": 3.06, "Na–Te": 3.17, "La–Te": 3.19}, "neighbours": {"Na1": "6 Te (4 at 3.29 and 2 at 3.30 Å) [NaTe₆ octahedron, angles 86 to 94°]", "Na2": "6 Te (2 at 3.17 and 4 at 3.18 Å) [NaTe₆ octahedron, angles 85 to 95°]", "La": "6 Te (4 at 3.19 and 2 at 3.20 Å) [LaTe₆ octahedron, angles 86 to 94°]", "Tm": "6 Te (2 at 3.06 and 4 at 3.08 Å) [TmTe₆ octahedron, angles 87 to 93°]", "Te1": "1 Tm at 3.06 Å, 3 Na (2 at 3.18 and 1 at 3.30 Å) and 2 La at 3.19 Å", "Te2": "2 Tm at 3.08 Å, 3 Na (1 at 3.17 and 2 at 3.29 Å) and 1 La at 3.20 Å"}, "lowest_mixture_of_other_formulas": [{"formula": "NaLaTe2", "space_group": "R-3m", "share_of_atoms": 0.5, "formation_energy_eV_per_atom": -1.645, "structure_is_by_analogy": true}, {"formula": "NaTmTe2", "space_group": "R-3m", "share_of_atoms": 0.5, "formation_energy_eV_per_atom": -1.544, "structure_is_by_analogy": true}], "energy_above_that_mixture_meV_per_atom": 12}, "notes_on_the_results": {"notes": ["Through its 6 Te, Na1 shares edges with 6 Na, 4 La and 2 Tm, and corners with 6 Tm. Through its 6 Te, Na2 shares edges with 6 Na, 2 La and 4 Tm, and corners with 6 La. Through its 6 Te, La shares edges with 6 Na, 2 La and 4 Tm, and corners with 6 Na. Through its 6 Te, Tm shares edges with 6 Na, 4 La and 2 Tm, and corners with 6 Na.", "No moments survive from a start with parallel spins.", "The band gap is direct, at Γ. The conduction bands are as low at the zone-boundary point k = (0.5, 0.5, −0.5), to within 0.01 eV. Here k is in the reciprocal axes of the conventional cell.", "In VASP's r²SCAN, the gap with spin–orbit coupling is 1.38 eV, against 1.64 eV without it. Its band edges weren't searched for again with spin–orbit coupling, so its gap with that may be too wide."], "on_the_method": {"known_error": "On compounds with a large volume per atom in our tests, it missed measured formation enthalpies by 0.06 eV per atom and volumes by 1.7% on average. Its competing phases and elements may have used any of our builds. Put on one zero, their energies agreed within 0.13 meV per atom in nine of ten, but about one magnetic run in fifty ended in another state."}}, "run_times": {"relaxation_and_ground_state": ["The learned potential PET-OMat, first guess at the structure, which DFT may not use (8 atoms): 10 s on 4 vCPUs (AMD EPYC).", "Our DFT code, r²SCAN+rVV10 single point, 2 runs (8 atoms): 14 s (144 k-points) and 19 s (36 k-points, spin-polarised) on 4 vCPUs.", "Our DFT code, r²SCAN+rVV10 relaxation (8 atoms, 36 k-points, 6 steps): 21 s on 4 vCPUs (Intel Xeon).", "Our DFT code, r²SCAN+rVV10 single point with band energies (8 atoms, 36 k-points, bands at 94 k-points): 5 s on 16 vCPUs (AMD EPYC).", "Our DFT code, r²SCAN+rVV10 single point with band energies (8 atoms, 36 k-points, bands at 25 k-points): 14 s on 4 vCPUs (Intel Xeon)."]}}